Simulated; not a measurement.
{"formula": "ZnSc6Se5", "space_group": "C2/m", "property": "Bader charges", "method": {"name": "r²SCAN, with Bader's analysis of the density", "program": "our DFT code", "known_error": "In our tests on over 100 crystals, our DFT code's and VASP's mean charges of an element differed by 0.01 e in the median, and by about 0.3 e at most, in perchlorates, where our DFT code's match a calculation with all the electrons."}, "notes": ["A Bader charge is not an oxidation state: in a salt it's usually smaller, and in an alloy it also counts how the atoms share the space.", "Our own script averages the atoms' charges, and gives any maximum of the density on a bond between two like atoms of a non-metal or metalloid to those atoms.", "Electrons between the atoms, as in an electride, count as an atom's unless the density has a maximum there."], "structure": {"cell": {"a": 6.699, "b": 11.595, "c": 6.707, "beta": 109.48}, "sites": [["Zn", "2a", 0, 0, 0], ["Sc", "4i", 0.2396, 0, 0.7582], ["Sc", "8j", 0.2403, 0.1603, 0.2411], ["Se", "2d", 0, 0.5, 0.5], ["Se", "4g", 0, 0.3341, 0], ["Se", "4h", 0, 0.1708, 0.5]], "relaxed_in": "r²SCAN", "starting_structure": "a calculated one from the Alexandria database"}, "values": {"mean_charges_e": {"Zn": -1.99, "Sc": 1.58, "Se": -1.5}, "mean_basin_volumes_Å3": {"Zn": 28.5, "Sc": 11.7, "Se": 29.4}}, "ground_state": {"method": "r²SCAN", "program": "our DFT code", "energy_above_hull_meV_per_atom": 12, "magnetic_order": "none"}, "run_times": {"this_property": ["Our DFT code, r²SCAN single point with Bader charges (12 atoms, 448 k-points): 19 s on 16 vCPUs (AMD EPYC)."]}}